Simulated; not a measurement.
{"formula": "BaCa(CO3)2", "space_group": "P2_1/m", "property": "band gap under pressure", "method": {"name": "r²SCAN, from cells of slightly less and more volume with the shape and atoms relaxed, at 0 K", "program": "dft", "known_error": "In our tests of r²SCAN on nine mostly stiff crystals without moments, the gap's dE/d ln V was on average 1.0 eV from the measured one and its dE/dP 7 meV per GPa, though a soft crystal's error per GPa can be many times that."}, "notes": ["The remaining notes are on the crystal's structure and ground state.", "The gap in r²SCAN is typically 20 to 30% too narrow, by our tests."], "caution": "Some of these results are doubtful; see the notes after them.", "structure": {"cell": {"a": 6.541, "b": 5.249, "c": 8.093, "beta": 106.22}, "sites": [["Ba", "2e", 0.2102, 0.25, 0.3518], ["Ca", "2e", 0.3038, 0.25, 0.8767], ["C", "2e", 0.7478, 0.25, 0.399], ["C", "2e", 0.7531, 0.25, 0.8854], ["O", "2e", 0.6402, 0.25, 0.5086], ["O", "2e", 0.9374, 0.25, 0.8638], ["O", "4f", 0.1923, 0.5382, 0.6538], ["O", "4f", 0.3475, 0.5394, 0.1063]], "relaxed_in": "r²SCAN", "starting_structure": "a calculated one from the Materials Project"}, "values": {"gap_slope_with_pressure_meV_per_GPa": -4.3, "gap_slope_with_log_volume_eV": 0.26, "least_direct_gap_slope_with_log_volume_eV": 0.44, "hydrostatic_bulk_modulus_GPa": 60.5}, "measured": ["The measured bulk modulus is 57 ± 3 GPa, at room temperature, by x-ray diffraction under pressure, on natural single crystals and powder (Chuliá-Jordán et al., Scientific Reports, 2022).", "A bulk modulus that is fitted to volumes under pressure depends on how fast the fit lets it rise with pressure, and can be off by several per cent. At room temperature it also tends to lie below its value at 0 K.", "Measured: bulk modulus 57 GPa (barytocalcite, monoclinic, single crystal, 300 K, high-pressure single-crystal and powder XRD)."], "ground_state": {"method": "r²SCAN", "program": "dft", "energy_above_hull_meV_per_atom": 0, "band_gap_eV": 5.4, "magnetic_order": "none"}, "notes_on_the_results": {"notes": ["With 2% less and more volume (steps of 0.02 in ln V), and the shape and atoms relaxed, the pressure changes by +1.26 and −1.16 GPa, which is a bulk modulus of 60.5 GPa. Each 1% of volume changes a by 0.27%, b by 0.13% and c by 0.53%, and the angles too.", "The r²SCAN gap changes by −7 meV when squeezed and by +3 meV when stretched, so dE/d ln V is 0.26 eV and dE/dP is −4.3 meV per GPa. The two sides differ, so that slope is rough.", "The least direct gap changes by −10 meV when squeezed and by +7 meV when stretched, so its dE/d ln V is 0.44 eV and its dE/dP is −7.2 meV per GPa.", "A slope of under 1 eV in the volume is within the method's error, so even its sign is unsure.", "The remaining notes are on the crystal's structure and ground state.", "The crystal's relaxation began in space group P2_1 with 20 atoms in the primitive cell, and ended within 0.03 Å of the higher symmetry of space group P2_1/m."]}, "run_times": {"this_property": ["r²SCAN relaxation in a fixed cell, 7 runs (20 atoms, 150 k-points): from 14 s (1 step) to 28 s (6 steps) on 16 vCPUs (AMD EPYC), summing to 2.4 min.", "r²SCAN single point with band energies, 3 runs (20 atoms, 36 k-points, bands at 61 k-points): 7 to 12 s each on 16 vCPUs (AMD EPYC), summing to 29 s.", "Together these used 46 vCPU-minutes."]}}